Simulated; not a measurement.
{"formula": "BaSnTeO6", "space_group": "P-31c", "property": "Mössbauer parameters", "of": {"nucleus": "119Sn"}, "method": {"name": "r²SCAN", "program": "dft", "known_error": "In our tests its isomer shifts missed 27 measured ones by 0.12 mm/s on average, and its splittings were typically a quarter off, and too large for tin(II)."}, "notes": ["The parameters are for atoms at rest. Velocities are for the γ ray of 23.87 keV. The splitting has the sign of eQVzz, for the excited level's tabulated quadrupole moment Q of −132 mb (Stone, IAEA, INDC(NDS)-0833, 2021).", "The isomer shift is against CaSnO₃ or SnO₂, from the density at the nucleus by a straight line that is fitted to the measured shifts of 27 sites. How well it ranks similar crystals hasn't been tested.", "Spin–orbit coupling is left out, which can move the gradients at and beside Sn and Te. In our tests it moved some heavy elements' by next to nothing, and Bi's in Bi₂Se₃ by over half.", "The remaining notes are on the crystal's structure and ground state.", "The gap in r²SCAN is typically 20 to 30% too narrow, by our tests."], "values": {"sites": {"Sn": {"isomer_shift_mm_per_s": 0.15, "quadrupole_splitting_mm_per_s": -0.43, "Vzz_1e21_V_per_m2": 5.17, "asymmetry": 0, "Vzz_axis": "along c"}}}, "structure": {"cell": {"a": 5.353, "c": 11.553}, "sites": [["Ba", "2b", 0, 0, 0], ["Sn", "2c", "1/3", "2/3", 0.25], ["Te", "2d", "2/3", "1/3", 0.25], ["O", "12i", 0.0185, 0.3924, 0.6536]], "relaxed_in": "r²SCAN", "starting_structure": "a calculated one from the Alexandria database"}, "ground_state": {"method": "r²SCAN", "program": "dft", "energy_above_hull_meV_per_atom": 0, "magnetic_order": "none"}, "notes_on_the_results": {"notes": ["By Löwdin's projections, Sn's valence shell holds 0.82 s and 1.45 p electrons, of which the p orbital along the axis of Vzz holds 0.47 electrons, and the two across it 0.49 each on average. These counts move charge from anions to cations, so they compare only between sites with like neighbours, and to about 0.03 electron. In our tests an imbalance of under 0.2 electron followed the gradient poorly. In a few test crystals an s electron was worth about +3.6 mm/s of shift, and a p electron −0.4."]}, "run_times": {"this_property": ["r²SCAN single point with electric field gradients (18 atoms, 196 k-points): 14 s on 4 vCPUs (AMD EPYC).", "r²SCAN single point (18 atoms, 196 k-points): 23 s on 4 vCPUs (AMD EPYC).", "Together these used 2.5 vCPU-minutes."]}}